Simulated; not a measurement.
{"formula": "Bi12SiO20", "space_group": "I23", "property": "large polarons", "method": {"name": "r²SCAN, by Fröhlich's model and Feynman's solution of it, from the band masses, the Born charges and the vibrations at Γ", "program": "dft", "known_error": "In our tests on six simple semiconductors and halides, the electrons' coupling lay within 20% of the value that follows from measurements in five (listed by Devreese, arXiv:cond-mat/0004497) and was half of it in CuCl (whose measured phonon we took from memory), and holes, edges of d or f bands and compounds of Pb, Bi or Po weren't tested."}, "notes": ["Spin–orbit coupling is left out. Where an edge is made of the levels of Bi, other than s levels, it can change that carrier's mass severalfold, and the other values change with the mass.", "Masses are in electron masses, at the polar phonons' energy from each band edge, and α is the Fröhlich coupling. The model leaves out short-range forces, which can trap a carrier whatever its α.", "The remaining notes are on the crystal's structure and ground state.", "With spin–orbit coupling a gap in r²SCAN is usually too narrow, so it needn't be nearer the real one than the gap without."], "caution": "The crystal's structure or ground state is in some doubt; see the notes after the results.", "values": {"electron_frohlich_coupling": 2.91, "electron_polaron_binding_meV": 135, "electron_polaron_mass_m_e": null, "hole_frohlich_coupling": 3.18, "hole_polaron_binding_meV": 148, "hole_polaron_mass_m_e": 3.1, "mean_longitudinal_polar_phonon_meV": 44}, "structure": {"cell": {"a": 10.147}, "sites": [["Bi", "24f", 0.0162, 0.1759, 0.3178], ["Si", "2a", 0, 0, 0], ["O", "8c", 0.1972, 0.1972, 0.1972], ["O", "8c", 0.4061, 0.4061, 0.4061], ["O", "24f", 0.0136, 0.3667, 0.7503]], "relaxed_in": "r²SCAN", "starting_structure": "a measured one from the Crystallography Open Database"}, "ground_state": {"method": "r²SCAN", "program": "dft", "energy_above_hull_meV_per_atom": 0, "magnetic_order": "none"}, "notes_on_the_results": {"notes": ["ε∞ is 5.65 and ε₀ is 41.7, and 1/ε∞ − 1/ε₀, as a mean over directions, is 0.153. The longitudinal polar modes that screen most lie between 20 and 77 meV. One mean stands for them only roughly.", "Electrons, at H: the conductivity mass is 0.82, and α uses ⟨√m⟩² = 1.1, over 2 bands. Summed over the polar modes, α is 2.91, and with a mean phonon of 44 meV the length √(ħ/2mω) is 9.0 Å. The polaron is bound by 135 meV, and its mass is 1.5. The bands' mixing, which is left out, would make the polaron heavier. By direction and band, the masses run from about 0.34 to 4.7 or more, so one mass stands for them only roughly. The band is no ellipsoid, and by a rough estimate its warping could change the polaron's mass by over a fifth. So the polaron's mass counts as no value.", "Holes, at Γ: the conductivity mass is 1.5, and α uses ⟨√m⟩² = 1.3, over 3 bands. Summed over the polar modes, α is 3.18, and with a mean phonon of 44 meV the length √(ħ/2mω) is 8.2 Å. The polaron is bound by 148 meV, and its mass is 3.1. The bands' mixing, which is left out, would make the polaron heavier. By direction and band, the masses run from about 0.53 to 3.0 or more, so one mass stands for them only roughly. The band is no ellipsoid, and by a rough estimate its warping could change the polaron's mass by a tenth to a fifth.", "Each band within 0.12 eV of an edge is calculated out to 0.4 Å⁻¹ from it, and interpolated smoothly between the calculated directions. The conductivity mass is from the carriers' mean squared speed in those bands, by Boltzmann's weights. Their kT is set to two fifths of the phonons' energy, so that a parabolic band's current would be carried at that energy.", "For the coupling and the range of masses, a band is taken as a parabola in each direction, which understates α and the polaron's mass where it flattens further out. Where it doesn't reach the phonons' energy, the parabola is fitted where it comes nearest to that, and is rough. In the coupling, a split-off band counts by its Boltzmann factor at 300 K, or is left out if it's over 0.04 eV away and flat in some direction. A polaron's mass is the conductivity mass times the factor that Feynman's whole solution gives for the ellipsoid that best fits its band.", "The remaining notes are on the crystal's structure and ground state.", "The ground state's band edges weren't searched for again with spin–orbit coupling, so its gap with that may be too wide.", "Without spin–orbit coupling, a wide gap in r²SCAN of an oxide of Bi is typically within about 10% of the measured edge of absorption."]}, "run_times": {"this_property": ["r²SCAN DFPT Γ-point phonons, permittivity and Born charges with their ground state (33 atoms, 3×3×3 k-mesh, 4×4×4 k-mesh for the field's response in a reduced basis): 28 min on 16 vCPUs (AMD EPYC).", "r²SCAN single point with band energies, 2 runs (33 atoms, 3×3×3 k-mesh, bands at 56 k-points): 33 to 34 s each on 16 vCPUs (AMD EPYC).", "Together these used 7.8 vCPU-hours."]}}